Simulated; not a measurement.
{"film": "amorphous In–Ga–Zn oxide (In:Ga:Zn = 2:1:2)", "defect": "one added H", "method": "Plane-wave PAW DFT in VASP 6.6.1, with the potentials In_d, Ga_d_GW, Zn, O and H, at 450 eV, in a periodic amorphous cell of about 72 metal atoms, made self-consistent at the one k-point (¼, ¼, ¼). Each run begins with a rough one in PBEsol, which in a charged cell gives a BRMIX warning, as it starts from neutral atoms. Every run is a single point at a structure that r²SCAN relaxed in our DFT code, in a cell that a learned potential had quenched. A defect's structure is a minimum from a search about one site. It needn't be the lowest there, nor its charge the stable one. The cell has one defect for about 100 O, and a uniform background cancels any charge. Its O are matched to the perfect film's by the least movement, which also names any vacant site, and a distance from the defect is from the nearest of that site and its H. r²SCAN and LAK are meta-GGAs, and HSE06 is a screened hybrid. A shift is a core electron's binding energy, as XPS sees it, less its element's mean in the perfect cell. An initial-state shift has no hole, and is that of the depth of r²SCAN's 1s level, for the metals too. A shift with the hole comes from the cost in total energy of taking an electron from one atom's O 1s, In 3d, Ga 2p or Zn 2p shell and out of the cell, while the valence electrons relax, without spin, and the atoms and the other core electrons are held. That cost less the 1s level's depth is set against its mean over eight O, or two atoms of that metal, drawn at random from the perfect cell, and the difference is added to the initial-state shift. A defect's cell is aligned with the perfect one on the levels of the half of the atoms that lie furthest from the defect. The atoms described are any hydroxyl's O, the nearest metal to any H on metal and, where electrons are trapped, the nearby metal or pair of metals whose spheres gain most s electrons in r²SCAN. Beside an H, those must also match the metals that hold the electrons in our DFT code. If that leaves no O or no metal, the most changed one is added, which is that within 4 Å whose 1s level the defect moves most, up or down. In, Ga and Zn count as bonded to O within 2.65, 2.35 and 2.5 Å, and to H within 2.45, 2.2 and 2.25, and H to O within 1.3.", "film's_making": "The film is modelled by 7 cubic, periodic and stoichiometric cells of 161 atoms, with no surface and no hydrogen of their own. A learned potential cooled each from a melt, at 10 K/ps from 1,900 to 700 K, at no pressure. 1 more of this film's cells was dropped for beginning to crystallise. r²SCAN relaxed the cells to zero pressure, though a cube keeps a shear stress of about 1 GPa, and aged them: it put a vacancy (neutral, and +2) or a proton at each O, or a hydride beside each metal atom, relaxed, undid that and relaxed again, and kept any form that was over 0.04 eV lower with no O–O or metal–metal bond. A wider search can still find lower ones. A sputtered or ALD film isn't made so, and its structure may differ.", "known_errors": "An initial-state shift can have the wrong sign beside a defect: in our first 450 or so defects, r²SCAN's hole added 0.4 to 1.0 eV at a hydroxyl, and took 0.3 to 1.0 eV from a metal with trapped electrons, 0.2 ± 0.1 from a hydride's metal and 0.1 ± 0.2 from an O beside a vacancy. Beside a charged defect that was alone, with no free carriers, the shifts would be roughly 0.2 eV higher for each positive charge and lower for each negative one, which can be 100% of them, and that isn't added. The few drawn atoms leave the zero of the shifts with a hole unsure by about 0.04 eV, or 8% of a shift of 0.5 eV. In five defects' cells, a cutoff of 600 eV or four k-points moved r²SCAN's shifts by at most 0.01 eV, or 2% of their mean size. Between gases, such shifts were within about 5% of those of PySCF with all electrons, though each metal had only two or three gases. No larger cell was tried, and no second code has repeated a film.", "lab_check": "Against hydroxyls' measured O 1s shifts in eight crystalline hydroxides and oxyhydroxides, r²SCAN's were 14% (0.16 eV) off on average, mostly too small, which passes our bar of 25%. LAK's and HSE06's were 12% off. In amorphous InGaZnO₄, ZnGa₂O₄ and ZnAl₂O₄, seven separations of O 1s from a metal's line, less the same in that metal's own oxide, were 92% (0.23 eV) off in r²SCAN, which misses that bar, though the sources themselves scatter by 0.1 to 0.3 eV. The shifts of metal–metal bonds in GaSe and InSe had the right sign and were 33% too small, but are too few for a test. No shift at a vacancy or a hydride was checked.", "series": "XPS shifts: added H atoms in amorphous In–Ga–Zn oxide (In:Ga:Zn = 2:1:2)", "cell": {"name": "cell 6, site 117", "atoms_with_no_defect": "In28 Ga14 Zn28 O91", "side_Å": 12.82, "film's_density_g/cm³": 6.03}, "charge": "−1", "hydrogen_is": "H on metal", "atoms_within_4_Å_of_the_defect_or_described_below,_by_their_numbers_in_this_cell,_xyz_in_Å": "H 161: 0.00 0.00 0.00; Zn 66: -1.32 -0.44 0.89; Ga 31: 1.42 1.32 0.59; Zn 42: 0.22 0.89 -1.83; O 75: 0.32 2.38 -0.44; O 113: -0.55 -2.17 1.53; O 91: 1.52 0.41 2.22; O 81: -1.63 0.26 -2.22; O 77: 2.72 0.41 -0.47; O 153: 1.25 -0.84 -2.67; Ga 33: 2.53 -1.19 -1.33; O 109: 2.02 -2.44 -0.08; O 76: -0.81 -2.86 -1.13; O 117: -3.08 -0.90 0.12; O 111: -2.24 0.73 2.22; Zn 61: 0.68 -1.43 2.83; Ga 34: 0.43 -3.36 0.19; In 7: -2.64 -1.73 -1.68; Zn 46: 0.07 -2.34 -2.83; In 18: -2.70 2.04 -1.99; O 158: 2.69 2.79 0.71; O 98: 0.95 1.87 -3.34", "about_this_form": ["This form came from a search for H on metal, which usually isn't the lowest at this charge: in r²SCAN a hydroxyl beside a metal–metal bond is often lower."], "atoms": [{"line": "O 1s of atom 75", "is": "the most changed O within 4 Å", "neighbours_(and_how_many_O_each_metal_has)": "Ga at 1.84 Å (4 O), Zn at 2.02 Å (5 O), Zn at 2.04 Å (4 O)", "from_the_defect_Å": 2.44, "in_the_perfect_film": "Ga at 1.80 Å (4 O), Zn at 1.92 Å (4 O), Zn at 1.96 Å (4 O)", "moved_from_there_Å": 1.62, "initial-state_shift_in_r²SCAN_eV": -0.55, "of_which_the_change_from_the_perfect_film_eV": -0.6, "shift_with_the_hole_eV": {"r²SCAN": -0.66, "LAK": -0.68, "HSE06": -0.69}}, {"line": "Zn 2p of atom 66", "is": "the nearest metal to an H on metal", "neighbours": "O at 1.98, 2.00 and 2.00 Å; H at 1.65 Å; nearest metal In at 2.94 Å", "from_the_defect_Å": 1.65, "in_the_perfect_film": "O at 1.96, 1.97, 2.00 and 2.00 Å; nearest metal In at 2.90 Å", "moved_from_there_Å": 0.13, "initial-state_shift_in_r²SCAN_eV": 0.45, "of_which_the_change_from_the_perfect_film_eV": 0.62, "shift_with_the_hole_eV": {"r²SCAN": 0.18, "LAK": 0.16, "HSE06": 0.16}}], "other_atoms_within_4_Å": {"columns": "the atom (and its neighbours), its distance from the defect in Å, its initial-state shift in r²SCAN, and the change in that from the perfect film, in eV", "rows": ["Ga 31 (4 O and 1 H, was 4 O) 2.03 0.06 0.07", "Zn 42 (4 O and 1 H, was 4 O) 2.05 0.18 0.11", "O 113 (Ga2Zn2) 2.71 0.41 -0.06", "O 91 (InGaZn2) 2.72 0.43 0.05", "O 81 (In3Zn) 2.77 0.18 0.03", "O 77 (InGa2) 2.79 0.10 -0.31", "O 153 (InGaZn2) 3.06 0.28 -0.15", "Ga 33 (4 O) 3.10 -0.12 -0.02", "O 109 (Ga2Zn) 3.17 -0.09 0.04", "O 76 (In2GaZn) 3.18 -0.42 0.05", "O 117 (In2Zn) 3.21 -0.48 0.26", "O 111 (InGaZn) 3.24 -0.23 0.16", "Zn 61 (4 O) 3.24 0.29 0.16", "Ga 34 (5 O) 3.40 -0.02 0.01", "In 7 (6 O) 3.58 -0.25 0.32", "Zn 46 (4 O) 3.67 0.23 0.07", "In 18 (4 O) 3.92 -0.25 0.07", "O 158 (InGaZn2, was GaZn2) 3.94 -0.12 -0.48", "O 98 (In2Zn) 3.94 -0.28 -0.26"]}, "initial-state_shifts_in_r²SCAN_of_the_cell's_91_O": {"mean_change_from_the_perfect_film_of_the_12_within_4_Å_eV": -0.11, "greatest_eV": {"here": 0.69, "at_the_same_sites_in_the_perfect_film": 0.73}, "number_over_+0.8_eV": {"here": 0, "at_the_same_sites_in_the_perfect_film": 0}}, "rough_addition_to_the_shifts_beside_the_defect_if_it_were_alone,_with_no_background_or_free_carriers,_as_a_point_charge_in_the_film's_calculated_static_permittivity_eV": -0.2, "mean_seconds_for_one_hole_on_16_vCPUs,_with_the_last_two_starting_from_r²SCAN's_orbitals": {"the start in PBEsol": 226, "r²SCAN": 388, "LAK": 510, "HSE06": 2355}, "run_times": ["r²SCAN ground state, with core levels and field gradients, in VASP, 2 runs (161 to 162 atoms): 481 to 638 s each on 16 vCPUs (AMD EPYC, Intel Xeon).", "single points with a core hole in r²SCAN, then LAK, then HSE06, in VASP, 2 runs (162 atoms): 3,373 to 3,587 s each on 16 vCPUs (AMD EPYC, Intel Xeon).", "LAK ground state, with core levels and field gradients, in VASP (162 atoms): 540 s on 16 vCPUs (Intel Xeon).", "HSE06 ground state, with core levels and field gradients, in VASP (162 atoms): 2,591 s on 16 vCPUs (Intel Xeon)."]}